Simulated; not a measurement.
{"material": "NbRu", "space_group": "P4/mmm (123)", "method": "Plane-wave PAW DFT in our DFT code, on a perfect, fully ordered crystal, which may really be disordered, or stable only at another pressure or temperature. The main method, r²SCAN, relaxed it at 0 K within its space group, and searched its primitive cell for a lower electronic or magnetic state. Its Fermi surface is in r²SCAN, PBEsol, LAK (the meta-GGA of Lebeda, Aschebrock and Kümmel), HSE06 and r²SCAN with spin–orbit coupling, all from that structure and any moments, with no further search. Spin–orbit coupling is left out unless it's named. The interpolated bands were cut into sheets at a row of energies, for a thermal mean at 295 K, and Chambers's formula was summed over the electrons' semiclassical orbits on them, without magnetic breakdown. Except in any section on phonons, the scattering isn't calculated. Every state is assumed to have either the same mean free path λ or the same relaxation time, whose size then cancels from the weak-field Hall coefficient.", "definitions": "The Hall tensor R is that of E = (R B) × J, and is negative for electrons. Its mean is a third of its trace. The Hall density is 1/|eR|, from that mean, and counts the carriers only for a single round pocket. ρλ is the resistivity times an equal path, and its mean is that of the mean conductivity. The Hall mobility is the size of the mean R over the mean resistivity, so in an anisotropic metal it mixes directions. It's left out where the anisotropy is extreme, or puts it above the mobility for every choice of axes. The ballistic conductance is per area of the named plane. x lies along a, y in the plane of a and b, and z at right angles to both.", "tests": "Our tests, as shares of a Hall tensor's largest component (or of 0.5e-10 m³/C, if that is more), for assumed scattering: in the main method, finer meshes and sheets moved about 4,000 metals' tensors at 0 K by a median 0.3%, about one in 100 by over 10%, and the worst by 56%. Our own sum over the triangles stands in for the orbits where the usual sheets failed, where ρλ differs over tenfold between directions, or where the tensors at 0 and 295 K lie very far apart. In PBEsol, VASP with BoltzTraP2 repeated 131 cells of up to 8 atoms within a median 2.5% for equal paths and 5% for equal times, though a tenth were over about 20% off, and the worst 73%. The finer settings moved the mean transverse magnetoresistance at 100 T nm by a median 0.3% of itself and up to 20%, where it's over 0.001%. HSE06's k-mesh is twice as coarse as the others', and neither it nor the phonons' meshes were tested.", "lab_check": "Our Hall coefficients missed their lab check, which was fixed beforehand for equal paths. In 15 nonmagnetic compounds at room temperature, two of them silicides and none an aluminide, the main method's differed from the measured ones by a median 59%, with one sign wrong, and 5 of 14 elements' signs were wrong too. For equal times the compounds' differed by 57%, with no sign wrong. With the phonons' own scattering they differed by 39%, with no sign wrong, in the 14 that gave a value. Most of the measurements are of films or were read off figures, and three doubtful ones were left out. Other studies of three of our worst misses, which we looked for only afterwards, differ from those used by up to tenfold and lie nearer to ours, so these figures may overstate our errors up to twofold.", "series": ["Crystals in P4/mmm with 1 Nb and 1 X in the primitive cell: Hall coefficients"], "doubts": ["Some of these results are doubtful; see the notes after them."], "with_the_phonons'_scattering": {"method": "The linearised Boltzmann equation was solved at 295 K, at each functional's own 0 K lattice and without spin–orbit coupling, with harmonic phonons and their couplings from density-functional perturbation theory. It leaves out thermal expansion, anharmonicity, defects and all other scattering. The mean free path is ρλ over the resistivity, averaged over three axes.", "no_result": {"r²SCAN": "Its harmonic phonons have imaginary modes, of up to 22i meV, beside which the scattering has no converged value.", "PBEsol": "Its harmonic phonons have imaginary modes, of up to 21i meV, beside which the scattering has no converged value.", "RPBE": "Its harmonic phonons have imaginary modes, of up to 20i meV, beside which the scattering has no converged value."}}, "Hall_coefficient_at_295_K_for_assumed_scattering_1e-10_m3_C": {"r²SCAN": {"equal_mean_free_paths": {"field along a": -0.423, "field along c": -0.551, "mean": -0.465}, "equal_relaxation_times": {"field along a": 0.369, "field along c": 0.745, "mean": 0.494}}, "PBEsol": {"equal_mean_free_paths": {"field along a": -0.425, "field along c": -0.503, "mean": -0.451}, "equal_relaxation_times": {"field along a": 0.438, "field along c": 0.785, "mean": 0.554}}, "LAK": {"equal_mean_free_paths": {"field along a": -0.425, "field along c": -0.613, "mean": -0.488}, "equal_relaxation_times": {"field along a": 0.26, "field along c": 0.64, "mean": 0.387}}, "HSE06": {"equal_mean_free_paths": {"field along a": -0.427, "field along c": -0.661, "mean": -0.505}, "equal_relaxation_times": {"field along a": 0.161, "field along c": 0.548, "mean": 0.29}}, "r²SCAN with spin–orbit coupling": {"equal_mean_free_paths": {"field along a": -0.424, "field along c": -0.582, "mean": -0.477}, "equal_relaxation_times": {"field along a": 0.38, "field along c": 0.729, "mean": 0.496}}}, "its_mean_for_equal_paths": {"sign": "All 5 methods with a value have it negative, though they share that assumption.", "range_across_methods_1e-10_m3_C": 0.054, "as_percent_of_their_mean_size": 11.0, "equal_times_give_the_opposite_sign_in": ["r²SCAN", "PBEsol", "LAK", "HSE06", "r²SCAN with spin–orbit coupling"]}, "by_band_in_r²SCAN_for_equal_paths": {"about": "The bands near the Fermi level, upwards in energy, but for those with next to no part. Two that a screw axis sticks together on a face of the zone count as one.", "bands": [{"percent_of_the_conductivity": 1.9, "part_of_the_mean_Hall_coefficient_1e-10_m3_C": 0.092}, {"percent_of_the_conductivity": 8.8, "part_of_the_mean_Hall_coefficient_1e-10_m3_C": 0.285}, {"percent_of_the_conductivity": 60.4, "part_of_the_mean_Hall_coefficient_1e-10_m3_C": -0.234}, {"percent_of_the_conductivity": 28.9, "part_of_the_mean_Hall_coefficient_1e-10_m3_C": -0.608}]}, "magnetoresistance": {"about": "The rise of the resistivity in a field, in % and to no finer than 0.001, for equal paths. It depends only on the field times the path. A mean is over fields and currents along x, y and z. These values have no lab check.", "transverse_mean": {"r²SCAN": {"100 T nm": 0.44, "1000 T nm": 19.0}, "PBEsol": {"100 T nm": 0.52, "1000 T nm": 20.0}, "LAK": {"100 T nm": 0.39, "1000 T nm": 18.0}, "HSE06": {"100 T nm": 0.36, "1000 T nm": 18.0}, "r²SCAN with spin–orbit coupling": {"100 T nm": 0.4, "1000 T nm": 19.0}}, "longitudinal_mean": {"r²SCAN": {"100 T nm": 0.23, "1000 T nm": 7.4}, "PBEsol": {"100 T nm": 0.27, "1000 T nm": 7.7}, "LAK": {"100 T nm": 0.2, "1000 T nm": 7.2}, "HSE06": {"100 T nm": 0.19, "1000 T nm": 7.2}, "r²SCAN with spin–orbit coupling": {"100 T nm": 0.19, "1000 T nm": 7.3}}, "in_r²SCAN_at_100_T_nm": {"field along x": {"current along x": 0.27, "current along y": 0.53, "current along z": 0.35}, "field along y": {"current along x": 0.53, "current along y": 0.27, "current along z": 0.35}, "field along z": {"current along x": 0.45, "current along y": 0.45, "current along z": 0.15}}}, "Fermi_surface": {"r²SCAN": {"rho_lambda_1e-16_ohm_m2": {"along a": 5.85, "along c": 4.67, "mean": 5.4}, "mean_speed_1e5_m_s": 5.68, "ballistic_conductance_1e15_S_m2": {"(001)": 1.45, "(100)": 1.27, "(110)": 1.26, "(101)": 1.44, "(111)": 1.42}}, "PBEsol": {"rho_lambda_1e-16_ohm_m2": {"along a": 5.65, "along c": 4.68, "mean": 5.28}, "mean_speed_1e5_m_s": 5.39, "ballistic_conductance_1e15_S_m2": {"(001)": 1.46, "(100)": 1.31, "(110)": 1.3, "(101)": 1.47, "(111)": 1.44}}, "LAK": {"rho_lambda_1e-16_ohm_m2": {"along a": 6.09, "along c": 4.66, "mean": 5.52}, "mean_speed_1e5_m_s": 5.72, "ballistic_conductance_1e15_S_m2": {"(001)": 1.44, "(100)": 1.22, "(110)": 1.22, "(101)": 1.41, "(111)": 1.38}}, "HSE06": {"rho_lambda_1e-16_ohm_m2": {"along a": 6.38, "along c": 4.68, "mean": 5.69}, "mean_speed_1e5_m_s": 6.55, "ballistic_conductance_1e15_S_m2": {"(001)": 1.42, "(100)": 1.17, "(110)": 1.18, "(101)": 1.38, "(111)": 1.35}}, "r²SCAN with spin–orbit coupling": {"rho_lambda_1e-16_ohm_m2": {"along a": 5.89, "along c": 4.69, "mean": 5.43}, "mean_speed_1e5_m_s": 5.62, "ballistic_conductance_1e15_S_m2": {"(001)": 1.44, "(100)": 1.26, "(110)": 1.26, "(101)": 1.43, "(111)": 1.41}}}, "at_0_K": {"Hall_coefficient_1e-10_m3_C": {"r²SCAN": {"equal_mean_free_paths": {"field along a": -0.425, "field along c": -0.564, "mean": -0.471}, "equal_relaxation_times": {"field along a": 0.366, "field along c": 0.736, "mean": 0.489}}}, "largest_change_of_a_component_with_finer_meshes_and_sheets_in_r²SCAN": {"equal_mean_free_paths": {"1e-10_m3_C": 0.001, "percent_of_the_largest_component": 0.2}, "equal_relaxation_times": {"1e-10_m3_C": 0.001, "percent_of_the_largest_component": 0.1}}}, "copper_calculated_likewise": {"Hall_coefficient_at_295_K_1e-10_m3_C": {"with_the_phonons'_scattering": {"r²SCAN": -0.399, "PBEsol": -0.389, "RPBE": -0.477}, "equal_mean_free_paths": {"r²SCAN": -0.357, "PBEsol": -0.358, "LAK": -0.35, "HSE06": -0.375}, "equal_relaxation_times": {"r²SCAN": -0.452, "PBEsol": -0.453, "LAK": -0.444, "HSE06": -0.472}}, "transverse_magnetoresistance_at_100_T_nm_percent": {"r²SCAN": 0.027, "PBEsol": 0.027, "LAK": 0.027, "HSE06": 0.028}}, "structure_in_r²SCAN": {"conventional_cell": {"lengths_A": [3.051, 3.051, 3.39], "angles_deg": [90.0, 90.0, 90.0]}, "primitive_vectors_A": [[3.051, 0.0, 0.0], [0.0, 3.051, 0.0], [0.0, 0.0, 3.39]], "fractional_sites": [["Nb", 0.0, 0.0, 0.0], ["Ru", 0.5, 0.5, 0.5]]}, "notes_on_the_results": {"doubts": ["In HSE06 the program warned of a possible lower state, with a gap or unpaired spins, though true metals can get that warning too. None was searched for.", "Its lattice has imaginary harmonic phonons at 295 K in r²SCAN, PBEsol and RPBE, of up to 22i meV. Whether the real crystal keeps this structure wasn't calculated. In r²SCAN, PBEsol and RPBE the program warned that its phonons hadn't converged with their meshes.", "The mean Hall coefficient's sign depends on the scattering: r²SCAN's for equal paths is the opposite of that for equal times, and so may be wrong."]}, "run_times": ["r²SCAN relaxation of the crystal, with a search for lower electronic states, in our DFT code (2 atoms): 48 s on 32 vCPUs (AMD EPYC 9755).", "r²SCAN Fermi sheets at 295 K, with their orbits in a magnetic field, in our DFT code (2 atoms): 149 s on 16 vCPUs (AMD EPYC).", "r²SCAN Fermi sheets at 0 K, with their orbits in a magnetic field, in our DFT code, 2 runs (2 atoms): 27 to 62 s each on 16 vCPUs (AMD EPYC 9755, Intel Xeon).", "PBEsol Fermi sheets at 295 K, with their orbits in a magnetic field, in our DFT code (2 atoms): 137 s on 16 vCPUs (AMD EPYC).", "LAK Fermi sheets at 295 K, with their orbits in a magnetic field, in our DFT code (2 atoms): 71 s on 16 vCPUs (AMD EPYC).", "HSE06 Fermi sheets at 295 K, with their orbits in a magnetic field, in our DFT code (2 atoms): 85 s on 16 vCPUs (Intel Xeon).", "r²SCAN with spin–orbit coupling Fermi sheets at 295 K, with their orbits in a magnetic field, in our DFT code (2 atoms): 61 s on 16 vCPUs (AMD EPYC 9R45).", "r²SCAN phonons and their Hall coefficient, in our DFT code (2 atoms): 529 s on 32 vCPUs (AMD EPYC).", "PBEsol relaxation of the crystal, with a search for lower electronic states, in our DFT code (2 atoms): 25 s on 32 vCPUs (AMD EPYC).", "PBEsol phonons and their Hall coefficient, in our DFT code (2 atoms): 490 s on 32 vCPUs (AMD EPYC).", "RPBE relaxation of the crystal, with a search for lower electronic states, in our DFT code (2 atoms): 21 s on 32 vCPUs (AMD EPYC).", "RPBE phonons and their Hall coefficient, in our DFT code (2 atoms): 501 s on 32 vCPUs (AMD EPYC)."]}